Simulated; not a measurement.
{"formula": "PdTiO4", "space_group": "I4_1md", "property": "point defect", "of": {"defect": "interstitial O"}, "method": {"name": "HSE06 supercell at one k-point, with the atoms held where r²SCAN left them after a search in PBEsol, and corrected for its size", "program": "VASP 6.6.1, with our DFT code for the band gap and the permittivities, and pydefect 0.10.1 for the correction"}, "notes": ["Charges from 0 to −2 were calculated, in a supercell of 96 atoms whose images lie 11.0 Å apart. There, at one mean-value k-point, away from Γ, VASP relaxed eight defect structures with PBEsol, and then, with r²SCAN, the best at each charge that the defect held. A relaxation stops, often at its first step in the second functional, once it is predicted to gain under 4 meV more in the first or 8 meV in the second, and that gain is counted. One that runs out of steps may have up to 50 meV left. The size correction (after Kumagai and Oba) uses a static permittivity of 30 to 51 by axis.", "VASP then ran HSE06 on one of the defect's structures and on the perfect cell, with the atoms held. Those are the states that were stable in r²SCAN or might become so, and the hybrid hasn't tested any other charge. The valence-band top is the perfect cell's highest level, moved by r²SCAN's step from its k-point to the true top, and the gap of 2.2 eV is HSE06's by our DFT code.", "Only its likeliest places were calculated, so a lower one may have been missed. Only the nearest neighbours are listed, so longer bonds may be left out."], "caution": "Some of these results are doubtful; see the notes after them.", "structure": {"cell": {"a": 6.477, "c": 6.044}, "sites": [["Pd", "4a", 0, 0, 0], ["Ti", "4a", 0, 0, 0.4919], ["O", "8b", 0, 0.305, 0.5038], ["O", "8b", 0, 0.306, 0.99]], "relaxed_in": "r²SCAN", "starting_structure": "a calculated one from the Alexandria database"}, "values": {"host_band_gap_eV": 2.16, "stable_charges": [0], "further_charges_may_be_stable": true, "transition_levels": []}, "ground_state": {"method": "r²SCAN", "program": "our DFT code", "energy_above_hull_meV_per_atom": 27, "magnetic_order": "none"}, "notes_on_the_results": {"notes": ["The defect is neutral at every Fermi level, with no level found in the gap. No positive state was found to be stable in the gap. No negative state was found to be stable in the gap.", "Counting from the valence-band top, the study from r²SCAN's energies, in the same gap, has no level in the gap.", "At a charge of 0, it has 1 O at 1.44 Å.", "At a charge of 0, HSE06 leaves a force of 1.2 eV/Å, net of any in the perfect cell, on an atom, so that state might gain up to some tenths of an eV by relaxing.", "No run was made at a positive charge, since the search stops where PBEsol shows no level of the defect's own for more holes, so such a state isn't ruled out.", "The remaining notes are on the crystal's structure and ground state.", "In our tests on compounds of Rh, Ir, Pd, Pt or Au with oxygen or a halogen, so narrow a gap in r²SCAN was typically 45 to 65% narrower than HSE06's, which may itself be too wide."], "on_the_method": {"known_error": "This sort of defect wasn't checked systematically, but donors' levels deeper than 0.1 eV were 0.3 eV from measured ones on average, and anion vacancies' 0.5 eV."}}, "run_times": {"this_property": ["Our DFT code, r²SCAN single point (12 atoms, 72 k-points): 9 s on 4 vCPUs (Intel Xeon).", "Our DFT code, HSE06 single point with band energies (12 atoms, 5×5×5 k-mesh, bands at 5 k-points): 54 s on 16 vCPUs (Intel Xeon).", "Our DFT code, r²SCAN single point with band energies (12 atoms, 192 k-points, bands at 4 k-points): 11 s on 4 vCPUs (Intel Xeon).", "Our DFT code, r²SCAN DFPT Γ-point phonons, permittivity and Born charges with their ground state (12 atoms, 192 k-points, further k-points of its own for the field's response): 56 s on 16 vCPUs (Intel Xeon).", "pydefect, finite-size charge corrections, 3 runs: 2 s each on 4 vCPUs, summing to 6 s.", "Its runs, timed or not, include those on the perfect crystal, and the semilocal search for the defect's structures."]}}